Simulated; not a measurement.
{"formula": "BaAl4S7", "space_group": "Pmn2_1", "property": "band gap", "method": {"name": "HSE06, without phonons or spin–orbit coupling, but for the values that name the coupling", "program": "dft"}, "notes": ["Coordinates of k are in the reciprocal axes of the conventional cell."], "values": {"band_gap_eV": 4.16, "gap_type": "indirect", "valence_top_at": "zone-boundary point k = (0.5, 0, 0.5)", "conduction_bottom_at": "Γ", "least_direct_gap_eV": 4.36, "least_direct_gap_at": "Γ", "band_gap_with_spin_orbit_eV": 4.15}, "structure": {"cell": {"a": 14.909, "b": 6.253, "c": 5.925}, "sites": [["Ba", "2a", 0, 0.1561, 0], ["Al", "4b", 0.1194, 0.6708, 0.4007], ["Al", "4b", 0.2479, 0.1848, 0.4175], ["S", "2a", 0, 0.8556, 0.515], ["S", "4b", 0.1168, 0.3282, 0.5056], ["S", "4b", 0.1193, 0.694, 0.0231], ["S", "4b", 0.2511, 0.1672, 0.0284]], "relaxed_in": "r²SCAN", "starting_structure": "a measured one from the Crystallography Open Database"}, "ground_state": {"method": "r²SCAN", "program": "dft", "energy_above_hull_meV_per_atom": 0, "band_gap_eV": 3.59, "magnetic_order": "none"}, "notes_on_the_results": {"notes": ["The gap with spin–orbit coupling is HSE06's, less the 0.01 eV that the coupling takes from the gap in r²SCAN on this structure."], "on_the_method": {"known_error": "In our tests on crystals other than halides to which it gave 4 to 6 eV, HSE06 missed 14 measured band gaps by 0.4 eV on average, nearly always too narrow, and 28 edges of absorption by as much, either way."}}, "run_times": {"this_property": ["HSE06 single point with band energies (24 atoms, 12 k-points, bands at 3 k-points): 2.0 min on 16 vCPUs (AMD EPYC).", "r²SCAN+SOC single point with band energies (24 atoms, 18 k-points, with a search for the band edges): 7.3 min on 16 vCPUs (AMD EPYC).", "Together these used 2.5 vCPU-hours.", "Of these, the runs added for a study of the band edges with spin–orbit coupling used 2.0 vCPU-hours."]}}